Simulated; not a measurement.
{"formula": "Co", "space_group": "P6_3/mmc", "property": "sound speeds, the Debye temperature, and rough estimates of the thermal conductivity", "method": {"name": "Christoffel's equation for sound, starting from the crystal as relaxed in MS2", "program": "VASP 6.6.1", "in_general": "The elastic constants, from strained cells in the ground state's own method, give the speeds and the Debye temperature. Cahill's model gives the conductivity of a glass, and Slack's formula a rough one for the crystal, with no scattering calculated and the anharmonicity guessed from Poisson's ratio. In our test on 51 measured crystals, with r²SCAN's elastic constants, Slack's was typically off by a factor of 2.6, either way. The ground state's own program gives the stresses. Our own scripts fit the elastic constants to them, and apply the published formulas."}, "values": {"longitudinal_sound_speed_of_a_polycrystal_in_km/s": null, "shear_sound_speed_of_a_polycrystal_in_km/s": null, "Debye_mean_of_the_sound_speeds_in_km/s": null, "highest_sound_speed_in_any_direction_in_km/s": null, "lowest_sound_speed_in_any_direction_in_km/s": null, "acoustic_impedance_of_a_polycrystal_in_MRayl": null, "Debye_temperature_from_the_elastic_constants_in_K": null, "least_lattice_thermal_conductivity_at_300_K_by_Cahill's_model_in_W/(m_K)": null, "lattice_thermal_conductivity_at_300_K_by_Slack's_formula_in_W/(m_K)": null}, "structure": {"cell": {"a": 2.464, "c": 4.08}, "sites": [["Co", "2c", "1/3", "2/3", 0.25]], "relaxed_in": "MS2", "starting_structure": "a measured one from the Crystallography Open Database"}, "notes_on_the_results": {"notes": ["Sound, from the elastic constants by VASP's MS2: not settled, since a strained cell's calculation failed."]}, "run_times": {"this_calculation": ["The learned potential PET-OMat, finite-difference Hessian to precondition DFT's relaxation, 2 runs (4 atoms): 9 to 12 s each on 4 vCPUs (Intel Xeon).", "VASP, MS2 relaxation in a fixed cell for the elastic constants (4 atoms, 8,100 k-points, spin-polarised, 5 steps): 2.7 h on 32 vCPUs (AMD EPYC).", "VASP, MS2 relaxation in a fixed cell for the elastic constants, unfinished (4 atoms, 8,100 k-points, spin-polarised): 5.0 h on 32 vCPUs (AMD EPYC).", "Together these used 247 vCPU-hours."]}}